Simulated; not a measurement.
{"material": "amorphous SiO₂/largely crystalline HfO₂ with an oxide layer of 75% Ti and 25% Tc", "family": "dipole layers between amorphous silica and largely crystalline hafnia", "design": {"dopant": "Tc", "codopant": "Ti", "share": 75}, "added_cations_1e14_per_cm2": {"Tc": 1.81, "Ti": 5.44}, "method": "Learned potentials made this structure. NEP89 quenched the two films, and PET-MAD relaxed them, and then, with every mass set to 25 u, melted the middle of the stack at 5000 K, held it at 3200 K for 4.5 ps, cooled it to 1400 K in 9 ps and then to 100 K, and relaxed it. r²SCAN at 500 eV (PAW, Γ point, dipole correction) then relaxed it for up to 12 steps, towards 0.12 eV/Å. Atoms tagged 0 stayed where the potentials put them, and those tagged 2 moved as one body. The undoped stacks' and crystalline oxides' values were calculated beforehand in the DFT code, with the same PAW files. A threshold shift is the vacuum step of a blank, which is the same stack with a layer of HfO₂, less this stack's. In trials with Tc alone, no chain of bonds joined the silica to the hafnia in 8 of 11 cells. The shift of such a cell is that of two separate faces with the oxide between them, and not of a bonded gate stack.", "check_against_measurements": "This method missed its check: for six elements, differences between mean shifts were 0.32 V off, where 0.25 was allowed and predicting no change gives 0.44. That supports a large change's direction, and not its size. The other quantities are unchecked. No measured shift was compared for Tc. Measured with Ti alone, in other stacks: about +0.25 V for 1 nm of its oxide (Maeng et al., Applied Physics Letters 96, 082905, 2010).", "limits": "There is no silicon channel, gate metal or fixed charge, and the layer was put at the interface by hand. The potentials have no explicit long-range electrostatics. PET-MAD's energies favour large dipoles more than r²SCAN's do, so it probably exaggerates differences between layers. The slab's free faces can set its gap. The melt's height is fixed by an assumed volume for each oxide, which the added thickness mostly repeats.", "note": "This is one small glass. Its step scatters from glass to glass by 0.6 to 1.2 V, depending on the layer, so only the mean of many is a prediction. A state's shares are as the DFT code divides it among the atoms, and another division would give other shares.", "zero_of_the_shifts": "The blank only adds HfO₂ to HfO₂, which should shift nothing, yet its vacuum step lies 0.26 ± 0.05 V from that of the stack with no layer, for an unknown cause. So the zero of these shifts is unsure by about that much, and those from the blank were mostly more negative than the measured ones.", "threshold_shift_of_all_cells_V": {"mean": -0.349, "standard_error": 0.079, "cells": 114, "mean_from_the_stack_with_no_layer": -0.101}, "r2SCAN": {"vacuum_step_hafnia_less_silica_eV": -1.456, "slab_gap_eV": 0.394, "highest_filled_state_shares": {"O": 0.34, "Si": 0.01, "Hf": 0.01, "Ti": 0.04, "Tc": 0.61}, "lowest_empty_state_shares": {"O": 0.47, "Si": 0.0, "Hf": 0.01, "Ti": 0.04, "Tc": 0.48}, "threshold_shift_V": -0.93, "largest_force_left_eV_per_angstrom": 0.096, "dopants": {"Tc": {"effective_coordination_number": 3.7, "oxygen_bond_angstrom": 1.772, "share_of_its_oxygens_on_Si": 0.11, "share_of_its_oxygens_on_Hf": 0.44}, "Ti": {"effective_coordination_number": 4.35, "oxygen_bond_angstrom": 1.861, "share_of_its_oxygens_on_Si": 0.32, "share_of_its_oxygens_on_Hf": 0.5}}, "Si_O_Si_bridges": 43, "oxygens_on_one_Si": 10, "O_O_bonds": 1}, "structure_from_the_learned_potentials": {"cell_angstrom": [10.5, 10.5, 30.0], "elements": "O Si Si Si O O O Si O O O Si Si O Si O Si Si Si O Si O O Si O O O Si Si O O O O O Si O O Si O O Si O O O O Si O O Si O O O O Si O Si O O O Si Si O O Si O O O O O O O O Hf O O Hf O O O O Hf O O Hf Hf O Hf O O O Hf O Hf O O O O O Hf O Hf O O O Hf O O Hf O O Hf Hf O O Hf O O O O Hf Hf O O O O Hf O Hf O O Hf O O O Hf O O O Hf O Hf O O Hf O Ti O O O O O Ti O Ti Tc Tc O O O Ti O O O O Ti O Ti O O O O", "tags": "111000111110010001101110010110011100010110000011001010110000011100100001212122111212211222111112212121112212111121222211221111222212112222221121111111111111111111111111111", "positions_angstrom": [[4.364, 8.842, 20.472], [5.099, 3.56, 11.459], [6.285, 7.552, 9.28], [1.159, 3.825, 6.072], [6.919, 7.622, 6.088], [6.469, 1.469, 6.309], [10.384, 3.965, 9.921], [0.351, 2.599, 10.689], [8.84, 10.172, 15.362], [5.883, 1.736, 14.017], [4.285, 0.736, 10.729], [8.874, 3.632, 6.398], [10.361, 4.846, 8.573], [2.419, 0.803, 12.7], [3.841, 4.795, 5.876], [1.033, 4.197, 7.659], [7.846, 0.888, 6.987], [7.11, 2.039, 13.011], [5.024, 10.338, 9.575], [4.77, 3.497, 5.477], [8.308, 7.017, 13.693], [10.114, 1.218, 10.184], [2.342, 8.778, 13.02], [8.081, 8.376, 6.972], [1.217, 0.791, 8.309], [8.623, 8.557, 13.341], [1.856, 8.238, 7.49], [3.842, 8.365, 13.501], [0.503, 10.48, 9.536], [8.982, 2.022, 6.691], [10.392, 9.069, 8.941], [6.447, 2.616, 11.608], [5.571, 8.866, 9.946], [6.761, 6.78, 13.34], [2.26, 1.358, 7.206], [3.602, 4.779, 7.475], [3.718, 9.927, 8.699], [9.02, 10.085, 13.74], [2.317, 4.683, 5.284], [8.068, 0.693, 12.976], [3.136, 1.632, 11.52], [7.567, 8.204, 8.531], [1.594, 2.268, 6.057], [10.159, 4.002, 5.446], [4.715, 6.122, 5.554], [6.066, 3.047, 6.36], [5.344, 4.966, 12.178], [6.286, 0.832, 8.995], [0.318, 7.854, 7.965], [0.245, 6.421, 8.739], [1.325, 9.905, 10.832], [8.157, 9.908, 6.43], [10.026, 2.113, 15.592], [4.162, 3.597, 8.417], [10.447, 2.987, 12.21], [5.783, 6.502, 12.087], [7.372, 3.883, 5.836], [3.384, 2.216, 8.018], [7.768, 0.681, 8.572], [3.17, 9.232, 7.323], [5.41, 7.195, 6.564], [4.41, 3.841, 9.994], [6.494, 6.657, 10.616], [1.47, 10.015, 12.455], [5.585, 6.609, 8.079], [2.811, 0.039, 6.43], [1.956, 2.294, 10.593], [9.612, 7.793, 6.844], [8.996, 4.578, 7.72], [4.389, 8.449, 6.632], [5.712, 3.369, 7.932], [4.516, 7.486, 12.316], [4.209, 10.495, 24.288], [8.596, 6.659, 15.303], [5.682, 10.496, 22.903], [3.133, 10.448, 20.649], [2.917, 8.752, 24.66], [8.202, 6.994, 22.708], [1.796, 3.47, 19.232], [9.26, 8.506, 17.506], [0.51, 1.76, 19.423], [8.205, 3.495, 22.71], [9.83, 3.375, 19.013], [4.209, 3.495, 24.29], [6.793, 5.248, 23.194], [4.047, 8.812, 17.206], [0.542, 5.102, 19.164], [5.676, 6.996, 22.901], [0.11, 1.745, 24.711], [0.11, 8.746, 24.713], [5.756, 1.776, 19.408], [9.609, 8.632, 20.333], [8.458, 3.485, 20.54], [1.058, 6.982, 15.68], [4.284, 5.262, 20.799], [2.956, 10.496, 22.702], [5.357, 8.744, 24.716], [1.899, 8.747, 21.078], [9.461, 3.495, 24.291], [3.181, 6.073, 17.101], [1.543, 5.25, 23.189], [1.765, 10.466, 19.079], [9.543, 1.667, 20.848], [1.779, 1.682, 21.052], [1.546, 1.747, 23.187], [0.425, 6.999, 22.898], [7.156, 8.789, 21.126], [6.796, 1.745, 23.196], [2.114, 2.834, 14.876], [7.033, 1.646, 21.007], [5.489, 8.702, 18.743], [8.328, 7.08, 20.692], [5.681, 3.496, 22.904], [7.035, 5.252, 20.983], [1.546, 8.748, 23.186], [0.43, 10.497, 22.897], [0.108, 5.247, 24.713], [5.355, 5.247, 24.716], [9.539, 5.401, 20.501], [3.238, 3.528, 20.607], [9.459, 6.996, 24.29], [8.207, 10.489, 22.71], [1.76, 5.324, 20.957], [7.139, 7.171, 19.09], [4.34, 1.712, 20.841], [8.368, 10.437, 20.524], [2.954, 3.498, 22.706], [9.464, 10.493, 24.29], [8.168, 5.248, 24.664], [8.17, 1.748, 24.665], [0.321, 8.888, 18.691], [2.914, 5.252, 24.66], [9.649, 0.232, 18.7], [7.063, 3.387, 19.128], [6.795, 8.746, 23.194], [2.95, 7.005, 22.704], [0.429, 3.498, 22.898], [2.918, 1.749, 24.659], [4.206, 6.998, 24.289], [5.358, 1.745, 24.716], [3.055, 7.027, 20.519], [6.516, 0.448, 16.409], [8.168, 8.745, 24.666], [5.774, 5.184, 19.287], [1.663, 9.09, 16.976], [2.979, 10.47, 17.403], [6.981, 10.406, 18.965], [3.669, 0.824, 15.995], [10.402, 4.47, 14.74], [4.607, 3.467, 19.005], [0.909, 4.469, 16.988], [7.748, 6.818, 17.228], [3.583, 7.416, 14.808], [9.508, 4.168, 13.206], [0.954, 2.866, 16.068], [2.727, 7.501, 16.447], [9.482, 5.932, 17.706], [4.821, 9.545, 14.021], [4.344, 0.271, 18.723], [8.055, 9.934, 17.011], [3.916, 2.817, 12.265], [0.064, 10.227, 13.23], [7.996, 3.29, 13.568], [4.571, 6.887, 19.003], [10.265, 5.849, 16.002], [1.437, 7.07, 18.985], [5.257, 0.462, 15.128], [6.822, 8.48, 16.957], [6.544, 5.567, 17.315], [9.172, 5.941, 12.822], [1.519, 1.707, 17.312]]}, "structure_after_r2SCAN": {"cell_angstrom": [10.5, 10.5, 30.0], "elements": "O Si Si Si O O O Si O O O Si Si O Si O Si Si Si O Si O O Si O O O Si Si O O O O O Si O O Si O O Si O O O O Si O O Si O O O O Si O Si O O O Si Si O O Si O O O O O O O O Hf O O Hf O O O O Hf O O Hf Hf O Hf O O O Hf O Hf O O O O O Hf O Hf O O O Hf O O Hf O O Hf Hf O O Hf O O O O Hf Hf O O O O Hf O Hf O O Hf O O O Hf O O O Hf O Hf O O Hf O Ti O O O O O Ti O Ti Tc Tc O O O Ti O O O O Ti O Ti O O O O", "tags": "111000111110010001101110010110011100010110000011001010110000011100100001212122111212211222111112212121112212111121222211221111222212112222221121111111111111111111111111111", "positions_angstrom": [[4.554, 8.678, 20.306], [5.117, 3.542, 11.41], [6.29, 7.542, 9.277], [1.159, 3.825, 6.072], [6.919, 7.622, 6.088], [6.469, 1.469, 6.309], [10.4, 3.942, 9.908], [0.379, 2.561, 10.654], [8.78, 10.077, 15.065], [5.908, 1.685, 13.839], [4.328, 0.756, 10.689], [8.874, 3.632, 6.398], [10.361, 4.846, 8.573], [2.507, 0.731, 12.657], [3.841, 4.795, 5.876], [1.033, 4.197, 7.659], [7.846, 0.888, 6.987], [7.125, 1.979, 12.824], [5.039, 10.322, 9.56], [4.77, 3.497, 5.477], [8.386, 7.003, 13.486], [10.126, 1.187, 10.166], [2.343, 8.694, 12.962], [8.081, 8.376, 6.972], [1.217, 0.791, 8.309], [8.725, 8.506, 13.012], [1.856, 8.238, 7.49], [3.84, 8.246, 13.449], [0.524, 10.463, 9.527], [8.982, 2.022, 6.691], [10.392, 9.069, 8.941], [6.445, 2.57, 11.442], [5.576, 8.852, 9.937], [6.805, 6.804, 13.277], [2.26, 1.358, 7.206], [3.602, 4.779, 7.475], [3.718, 9.927, 8.699], [9.041, 10.039, 13.469], [2.317, 4.683, 5.284], [8.085, 0.646, 12.711], [3.17, 1.614, 11.493], [7.567, 8.204, 8.531], [1.594, 2.268, 6.057], [10.159, 4.002, 5.446], [4.715, 6.122, 5.554], [6.066, 3.047, 6.36], [5.452, 4.905, 12.167], [6.278, 0.809, 8.94], [0.318, 7.854, 7.965], [0.245, 6.421, 8.739], [1.409, 9.881, 10.766], [8.157, 9.908, 6.43], [9.716, 2.098, 15.589], [4.162, 3.597, 8.417], [10.476, 2.9, 12.175], [5.81, 6.46, 12.054], [7.372, 3.883, 5.836], [3.384, 2.216, 8.018], [7.768, 0.681, 8.572], [3.17, 9.232, 7.323], [5.41, 7.195, 6.564], [4.388, 3.883, 9.98], [6.524, 6.631, 10.587], [1.538, 9.964, 12.391], [5.585, 6.609, 8.079], [2.811, 0.039, 6.43], [1.981, 2.266, 10.568], [9.612, 7.793, 6.844], [8.996, 4.578, 7.72], [4.389, 8.449, 6.632], [5.712, 3.369, 7.932], [4.495, 7.374, 12.239], [4.405, 10.382, 24.043], [8.754, 6.678, 15.085], [5.877, 10.383, 22.658], [3.36, 10.329, 20.408], [3.112, 8.64, 24.415], [8.398, 6.882, 22.463], [2.015, 3.39, 18.985], [9.334, 8.561, 17.303], [0.71, 1.687, 19.256], [8.401, 3.382, 22.464], [10.029, 3.291, 18.803], [4.405, 3.383, 24.045], [6.989, 5.136, 22.949], [4.184, 8.609, 17.118], [0.745, 5.012, 18.925], [5.872, 6.884, 22.655], [0.306, 1.632, 24.466], [0.306, 8.634, 24.468], [5.963, 1.638, 19.153], [9.803, 8.456, 20.097], [8.651, 3.401, 20.304], [1.247, 6.816, 15.382], [4.476, 5.13, 20.562], [3.152, 10.384, 22.457], [5.553, 8.632, 24.471], [2.085, 8.639, 20.823], [9.657, 3.382, 24.046], [3.285, 5.68, 16.92], [1.739, 5.137, 22.944], [2.032, 10.387, 18.826], [9.731, 1.628, 20.681], [2.01, 1.579, 20.829], [1.742, 1.635, 22.942], [0.621, 6.886, 22.653], [7.329, 8.693, 20.86], [6.992, 1.633, 22.951], [1.762, 2.524, 14.586], [7.221, 1.491, 20.751], [5.685, 8.558, 18.602], [8.513, 6.964, 20.444], [5.877, 3.384, 22.658], [7.219, 5.138, 20.736], [1.741, 8.635, 22.941], [0.626, 10.385, 22.652], [0.304, 5.134, 24.468], [5.55, 5.134, 24.471], [9.733, 5.308, 20.256], [3.448, 3.398, 20.36], [9.655, 6.884, 24.045], [8.403, 10.377, 22.465], [1.941, 5.234, 20.716], [7.319, 7.079, 18.844], [4.555, 1.598, 20.6], [8.599, 10.333, 20.296], [3.15, 3.385, 22.461], [9.66, 10.381, 24.044], [8.364, 5.136, 24.419], [8.366, 1.635, 24.42], [0.468, 8.829, 18.427], [3.11, 5.139, 24.414], [9.983, 0.122, 18.709], [7.27, 3.257, 18.891], [6.991, 8.634, 22.948], [3.146, 6.893, 22.459], [0.625, 3.386, 22.653], [3.114, 1.636, 24.414], [4.402, 6.885, 24.044], [5.554, 1.633, 24.471], [3.249, 6.909, 20.275], [6.444, 0.324, 16.208], [8.364, 8.633, 24.421], [5.956, 5.038, 19.038], [1.788, 8.943, 16.776], [3.177, 10.177, 17.215], [7.267, 10.292, 18.656], [3.666, 0.717, 15.843], [10.353, 4.359, 14.585], [4.812, 3.333, 18.762], [0.951, 4.363, 16.762], [7.904, 6.716, 16.995], [3.723, 7.365, 14.775], [9.48, 4.127, 13.038], [0.744, 2.74, 15.882], [2.846, 7.187, 16.447], [9.661, 5.965, 17.508], [4.821, 9.505, 13.798], [4.608, 0.08, 18.553], [7.974, 9.778, 16.685], [3.932, 2.818, 12.229], [0.108, 10.249, 13.089], [7.982, 3.237, 13.402], [4.77, 6.748, 18.78], [10.416, 5.808, 15.781], [1.702, 6.958, 18.666], [5.215, 0.407, 14.898], [6.864, 8.309, 16.676], [6.762, 5.417, 17.093], [9.184, 5.893, 12.603], [1.372, 1.669, 17.115]]}, "run_times": ["melt and quench of 2 cells with the learned potential PET-MAD, 64 runs (171 atoms): 2,274 to 5,690 s each on 4 vCPUs (AMD EPYC, Intel Xeon).", "r²SCAN relaxation, 128 runs (171 atoms): 137 to 883 s each on 16 vCPUs (AMD EPYC, Intel Xeon).", "HSE06 single point, 3 runs (171 atoms): 1,009 to 1,162 s each on 16 vCPUs (AMD EPYC)."]}